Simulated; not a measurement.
{"fragment": "ScCp2Cl", "formula": "ScC10H10Cl", "abbreviations": {"Cp": "cyclopentadienyl, C5H5"}, "face": "ScSi(010)", "about": "Part of a network of reactions for the thermal atomic layer deposition of ScSi on itself. The slab was cut from the crystal at rev-vdW-DF2's lattice (a = 3.975, b = 9.870, c = 3.658 Å), and is 7.6 Å thick, with its lowest 50% of atoms held and Sc and Si outermost. In rev-vdW-DF2 it had the lowest surface energy of 26 endings of 9 low-index faces that aren't polar, each in its smallest cell, at chemical potentials midway between those of the film's equilibria with its two neighbouring solids. In rev-vdW-DF2's tests of this slab with Cl, CO and an adatom, a finer k-mesh than the energies' moved an energy of adsorption by up to 0.01 eV (0.6%), a wider cell (where the site was the same) by 0.007 eV (0.3%), and more held layers by 0.02 eV (1.1%), where the percentages are of those energies' mean size. Its low work function can bring the program's warning of density in the vacuum, but 7.5 Å more vacuum moved the energies of HN(CH₃)₂, CH₃ and Br by at most 0.001 eV (0.1% of their binding).", "method": "Plane-wave PAW DFT. rev-vdW-DF2 made the structures and vibrations, from starts that learned potentials proposed, and r²SCAN+rVV10, optB88-vdW and RPBE are single points on those structures. optB88-vdW is close kin to rev-vdW-DF2, so their agreement shows little, and RPBE has no dispersion, so it binds large fragments too weakly. A star marks what is adsorbed. Each fragment is alone in its cell on a clean face, where a film that grows is crowded and rough. Energies are electronic, with no zero-point energy unless they say so. The slab is Sc44Si44, with its lowest 44 atoms held, in a cell of 1.60 nm² by 27.5 Å, with a dipole correction. Its k-mesh is 2×2 shifted for structures and 2×2 shifted for energies, which are extrapolated from a Gaussian smearing of 0.2 eV. Each energy had a search for lower electronic states. rev-vdW-DF2's also tested for a magnet, and the other methods have spin only where it found one. Free molecules and solids were relaxed in rev-vdW-DF2 too, in cells and meshes of their own, and each method has one cutoff for them and the slab. Atoms count as bonded within 1.22 times the sum of their covalent radii plus 0.1 Å, and hollows of different stacking aren't told apart. Wavenumbers are with the slab held still, so by the reduced mass the stretch of a bond to one of its atoms is too low, by up to about half where that atom is much the lighter.", "search": "The learned potential PET-MAD relaxed 112 starts, which were made by bringing the free molecule down onto the face, and as that could put its centre on the slab, 72 more that were docked. It then tried 96 changes to the lowest. Another learned potential relaxed 144 more starts. DFT relaxed 4 of the proposed structures.", "known_errors": ["Against 9 binding energies of H, O and small molecules on Ru, Rh and Ir, derived from measurements, the mean absolute error was 0.33 eV (29% of the mean size) in rev-vdW-DF2, 0.49 (43%) in r²SCAN+rVV10, 0.33 (29%) in optB88-vdW and 0.29 (25%) in RPBE. In rev-vdW-DF2, all of them were too strong. RPBE's error is mostly that of NH₃ and two alkanes, which it binds too weakly or not at all. In rev-vdW-DF2, 7 differences between them of over 0.2 eV (0.61 on average) were 25% off, and 100% had the right sign. So rev-vdW-DF2 missed our pass mark (0.2 eV and 25%, with differences under 50% off and 85% right in sign). Trends between faces are barely tested. No measured case had a halogen, a precursor or a large ligand, or was on Mo or a compound.", "In all 26 whole reactions that were checked against tabulated enthalpies (of metal halides, carbonyls and RuO₄), all four methods put the way from the gaseous precursor to the film too far uphill, by a mean 1.6 to 1.9 eV a molecule (47% to 57% of the mean size). Their spread doesn't show this error, and how it's shared among the steps is unknown.", "A random 75 early fragments were searched again, about three times as hard and from another seed. In rev-vdW-DF2 that found a state over 0.1 eV lower (3% of a mean formation energy) in 6 of them, by at most 0.8 eV. The larger ones among them had had about 50 to 65 starts on PET-MAD, where later ones have 112."], "adsorption_energy_eV": {"reaction": "ScCp2Cl(g) → ScCp2Cl*", "rev-vdW-DF2": -2.46, "r²SCAN+rVV10": -2.55, "optB88-vdW": -2.58, "RPBE": -0.65, "range": "1.93 eV, 94% of their mean size (0.12 eV without RPBE)", "signs": "agree"}, "formation_energy_eV": {"reaction": "Sc(solid) + 10 CH4(g) + HCl(g) → ScCp2Cl* + 15.5 H2(g)", "rev-vdW-DF2": 5.19, "r²SCAN+rVV10": 6.28, "optB88-vdW": 4.89, "RPBE": 8.5, "range": "3.61 eV, 58% of their mean size (1.39 eV without RPBE)", "signs": "agree"}, "desorption": {"about": "Whole, by detailed balance with an ideal gas, assuming that every collision sticks with no barrier, on 15 sites a nm². It may react sooner. The adsorbate's atoms vibrate harmonically on a rigid slab, with imaginary modes and those under 50 cm⁻¹ raised to that, which understates the entropy of what is loosely bound.", "°C": [200, 300, 400], "rev-vdW-DF2_zero_point_change_on_adsorbing_eV": -0.04, "free_energy_of_adsorption_at_10_Pa_eV": {"rev-vdW-DF2": [-1.06, -0.76, -0.48], "r²SCAN+rVV10": [-1.15, -0.86, -0.57], "optB88-vdW": [-1.17, -0.88, -0.59], "RPBE": [0.75, 1.04, 1.33]}, "log10_rate_constant_per_s": {"rev-vdW-DF2": [-7.5, -3.0, 0.1], "r²SCAN+rVV10": [-8.5, -3.8, -0.6], "optB88-vdW": [-8.8, -4.0, -0.8], "RPBE": [11.8, 12.9, 13.6], "range": [20.6, 16.9, 14.4], "range_without_RPBE": [1.3, 1.0, 0.9]}}, "in_rev-vdW-DF2": {"bonded": "Sc to 3 Sc and 1 Si; C to 1 Sc (×3); H to 1 Sc (×2); Cl to 1 Sc", "bonds_to_the_slab_Å": {"Sc1–Si(s)": [2.89], "Sc1–Sc(s)": [3.45, 3.61, 3.64], "C2–Sc(s)": [2.59], "H3–Sc(s)": [2.12], "C12–Sc(s)": [2.54], "H13–Sc(s)": [2.24], "C14–Sc(s)": [2.58], "Cl22–Sc(s)": [2.48]}, "own_bonds_Å": {"Sc1–C2": 2.61, "Sc1–C4": 2.6, "C2–C4": 1.42, "Sc1–C6": 2.52, "C4–C6": 1.41, "Sc1–C8": 2.49, "C6–C8": 1.42, "Sc1–C10": 2.52, "C2–C10": 1.45, "C8–C10": 1.42, "Sc1–C12": 2.55, "Sc1–C14": 2.55, "C12–C14": 1.43, "Sc1–C16": 2.57, "C14–C16": 1.42, "Sc1–C18": 2.58, "C16–C18": 1.41, "Sc1–C20": 2.55, "C12–C20": 1.41, "C18–C20": 1.42, "Sc1–Cl22": 2.64}, "bader_charge_e": -0.79, "bader_charges_e": {"Sc1": 1.54, "C2": -0.28, "C4": -0.1, "C6": -0.13, "C8": -0.13, "C10": -0.26, "C12": -0.28, "C14": -0.28, "C16": -0.1, "C18": -0.11, "C20": -0.12, "Cl22": -0.77}, "work_function_eV": {"clean": 2.94, "with_it": 3.03}, "d_band_centre_of_the_bonded_atoms_when_clean_eV": 1.38, "largest_move_of_a_slab_atom_Å": 0.15, "wavenumbers_cm-1": "50 55 60 93 107 110 120 142 159 173 198 206 216 225 235 271 287 310 581 585 593 594 676 687 761 774 785 801 816 819 830 841 850 877 889 909 958 1006 1023 1039 1047 1058 1071 1110 1114 1134 1206 1283 1314 1358 1366 1371 1401 1414 1432 1443 2799 2898 2929 2945 3127 3134 3143 3148 3160 3163", "poses_and_their_eV_above_it_on_the_structures_mesh": [["Sc to 3 Sc and 1 Si; C to 1 Sc (×3); H to 1 Sc (×2); Cl to 1 Sc", 0.0], ["Sc to 3 Sc and 1 Si; C to 1 Sc (×3); H to 1 Sc (×3); Cl to 1 Sc", 0.02], ["Sc to 2 Sc and 1 Si; C to 1 Sc (×3); H to 1 Sc (×2); Cl to 1 Sc", 0.08]], "structure_Å": "Sc1 0.00 0.00 2.53; C2 2.25 -1.30 2.42; H3 3.13 -1.63 1.82; C4 2.36 -0.44 3.54; H5 3.07 0.38 3.65; C6 1.37 -0.80 4.48; H7 1.21 -0.31 5.44; C8 0.66 -1.92 3.97; H9 -0.12 -2.47 4.49; C10 1.17 -2.22 2.68; H11 1.05 -3.19 2.16; C12 -2.54 -0.21 2.52; H13 -3.11 -0.78 1.77; C14 -2.26 1.19 2.59; H15 -2.57 1.99 1.90; C16 -1.66 1.44 3.86; H17 -1.31 2.41 4.21; C18 -1.58 0.22 4.56; H19 -1.17 0.09 5.56; C20 -2.10 -0.80 3.73; H21 -2.21 -1.86 3.98; Cl22 1.00 2.44 2.58; Si(s) 0.23 0.02 -0.35; Sc(s) -0.05 -2.66 0.09; Sc(s) 0.59 2.69 0.14; Sc(s) -2.40 0.54 0.11; Sc(s) 2.87 -0.51 0.03"}, "run_times": ["a search for a fragment's poses with the learned potential PET-MAD (110 atoms): 1,942 s on 16 vCPUs (Intel Xeon).", "relaxations with a learned potential, and not DFT (110 atoms): 27 s on one shared H100.", "rev-vdW-DF2 relaxation of a slab, 5 runs (88 to 110 atoms): 95 to 899 s each on 16 vCPUs (AMD EPYC, Intel Xeon).", "rev-vdW-DF2 single point on a slab, with a search for lower electronic states, 3 runs (88 to 110 atoms): 34 to 391 s each on 16 vCPUs (AMD EPYC).", "r²SCAN+rVV10 single point on a slab, with a search for lower electronic states, 2 runs (88 to 110 atoms): 144 to 173 s each on 16 vCPUs (AMD EPYC, Intel Xeon).", "optB88-vdW single point on a slab, with a search for lower electronic states, 2 runs (88 to 110 atoms): 49 to 106 s each on 16 vCPUs (AMD EPYC, Intel Xeon).", "RPBE single point on a slab, with a search for lower electronic states, 2 runs (88 to 110 atoms): 43 to 48 s each on 16 vCPUs (AMD EPYC, Intel Xeon).", "rev-vdW-DF2 force constants of an adsorbate by finite differences in the DFT code, 4 runs (110 atoms): 854 to 2,646 s each on 16 vCPUs (AMD EPYC, Intel Xeon)."]}